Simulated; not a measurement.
{"formula": "FeAuO3", "space_group": "C2/m", "property": "magnetocrystalline anisotropy and orbital moments", "method": {"name": "r²SCAN with spin–orbit coupling, in the projected form, by second variation", "program": "dft", "known_error": "On insulators with first-row d³ or high-spin d⁵ ions in our tests, it missed the measured anisotropy by up to 0.35 meV per magnetic atom. On eight of those in the DFT code, second variation missed by up to 0.13 meV, which was half of that crystal's measured value, and gave the wrong sign for one with a tiny anisotropy. r²SCAN has no unique form for spins that can tilt. On 60 random magnets with small cells, in the DFT code but with older PAW data and coarser k-meshes, the spin–orbit part in its multicollinear form, which we trust less, differed from the projected form's by a median of 21%, and had the other sign for 6. In the projected form, second variation came within 10% of self-consistent runs for 56 of the 58 of those that had both."}, "notes": ["In the calculated order, spins are opposed in all of the Fe–Fe pairs at 3.00 Å and in none at 3.54 Å. The real crystal's pattern can be another.", "With so heavy an element, second variation can be a third off a self-consistent result.", "None of the insulators with first-row d³ or high-spin d⁵ ions that we set against measurement had a measured anisotropy over 0.3 meV per magnetic atom. Where the calculated one was larger, PBE and r²SCAN have differed by as much as a factor of two or three.", "The anisotropy is for 0 K, and includes the dipolar energy. We haven't tested the orbital moments against measurements.", "An element's sites are numbered as they come in the structure.", "The remaining notes are on the crystal's structure and ground state.", "In our tests on oxides, the gap in r²SCAN with a U missed measured ones by 0.5 eV on average, and was about as often too wide as too narrow.", "r²SCAN+U can choose the wrong magnetic order, or give one to a crystal that really has none."], "structure": {"cell": {"a": 10.151, "b": 8.371, "c": 3.003, "beta": 102.91}, "sites": [["Fe", "4i", 0.1778, 0, 0.7024], ["Au", "4g", 0, 0.3161, 0], ["O", "4i", 0.3704, 0, 0.8239], ["O", "8j", 0.1381, 0.1477, 0.1699]], "relaxed_in": "r²SCAN+U (U = 2.5 eV on Fe)", "starting_structure": "a calculated one from the Alexandria database"}, "values": {"anisotropy_constant_MJ_per_m3": 0.97, "anisotropy_energy_meV_per_magnetic_atom": 0.38, "easy_axis": "b", "hard_axis": "[−0.56 0 1]", "direction_is_clear_of_the_known_error": true, "orbital_moments_μB": {"spins along b": {"Fe": 0.031, "O1": 0.007}, "spins along [0.20 0 1]": {"Fe": 0.022, "O1": 0.005}}}, "ground_state": {"method": "r²SCAN+U", "program": "dft", "energy_above_hull_meV_per_atom": 118, "magnetic_order": "antiferromagnetic"}, "notes_on_the_results": {"notes": ["Spin–orbit coupling is added to the collinear state by second variation. In r²SCAN the spin moments within atomic spheres are Fe ±3.68, O1 ±0.12 μB. This calculation leaves out the U, so its moments and gap differ from the ground state's. Without spin–orbit coupling, and on a rough k-mesh, the gap is about 0.5 eV.", "The easiest direction is b. Spins along [0.20 0 1] cost 0.378 meV per magnetic atom more, and along [−0.56 0 1], the hardest, 0.552. The barrier between the first two is K = 0.97 MJ/m³.", "In meV per magnetic atom, the energy along [0.20 0 1] less that along b is made of +0.332 from spin–orbit coupling in second variation and +0.046 from the dipolar fields between the atoms (without a sample's shape). Half the change in each element's spin–orbit energy is Fe +0.252, Au +0.052, O +0.016. That splits what two elements cause together equally between them, and would add up to the first part if second order were exact.", "Orbital moments are means over a site's atoms, projected on orthogonalised (Löwdin) atomic orbitals, in second variation, and positive where parallel to the atom's spin.", "The dipolar part is summed over the spin density of the run without spin–orbit coupling. It leaves out each atom's field on itself, taking an atom to be all the points that lie nearest to it. With touching spheres as the atoms, it would be +0.048 meV per magnetic atom, in place of +0.046.", "In its projected form, r²SCAN sees the spin density only along the direction that is being tested, so a tilt of the spins away from that direction has no exchange field.", "The finest k-mesh has 600 points, with a smearing of 0.05 eV. The directions are compared by their free energies at that smearing. The PAW data and the cutoff, of 594 eV, are the defaults of the DFT code."]}, "run_times": {"this_property": ["r²SCAN single point (20 atoms, 75 k-points, spin-polarised): 80 s on 4 vCPUs (Intel Xeon).", "NumPy and SciPy, dipolar sum over the spin density: 31 s on 4 vCPUs (Intel Xeon).", "r²SCAN single point with force-theorem magnetic anisotropy, continued from the converged state (20 atoms, 75 k-points, 600-point k-mesh for the non-self-consistent bands, spin-polarised): 13 min on 4 vCPUs (Intel Xeon).", "Together these used 60 vCPU-minutes."]}}